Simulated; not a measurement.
{"series": "Capture at the (+1/0) level of As_Si in 4H-SiC, alone and with a neighbouring defect", "what_changes": "the neighbour", "about": "These values are gathered from the members' own records, and the series may have further members that aren't given here. A pair of members is compared in the methods that have both. The methods disagree on it if two put it in opposite orders, each by more than any stated margin, and it's otherwise too close to tell if one is within that margin. Signs are counted likewise. A percentage is null where the mean size is within the margin. Agreement between methods doesn't show that they're right.", "quantities": [{"quantity": "the level above the valence band, in eV", "methods_and_checks": ["DFT, in supercells of 120 to 224 sites, with the screened hybrid HSE06, r²SCAN with 1/ε∞ of exact exchange (DD-r²SCAN), the middle-range hybrid HISS and plain r²SCAN. Each has its own band edges and its own curves, along the line between the two charges' minima. A small v is a vacancy. HSE06's levels passed their lab check, missing 55 measured ones, mostly in Si, Ge and GaN, by 0.13 eV on average (10% of the gap), while HISS's and r²SCAN's failed it. HSE06's differences within a host missed by 0.14 eV, nearly their own mean size, its only three in oxides were about 0.4 eV too shallow, and no gate oxide or silicon nitride was checked."], "members": [{"member": "As_Si–v_C", "note": "It lies on the hexagonal site of C and the hexagonal site of Si. Its own record has further notes.", "HSE06": 2.04, "DD-r²SCAN": 2.14, "r²SCAN": 1.63}, {"member": "As_Si–v_Si", "note": "It lies on the hexagonal site of Si and the quasi-cubic site of Si. Its own record has further notes. The search for starts, in HSE06 or r²SCAN, met a state well under its own lowest As_Si–v_Si(+1), at this charge or another, in which the host had rearranged further or another defect had formed. That state wasn't taken as a start. The search for starts, in HSE06 or r²SCAN, met a state well under its own lowest As_Si–v_Si(0), at this charge or another, in which the host had rearranged further or another defect had formed. That state wasn't taken as a start.", "HISS": 1.18}, {"member": "As_Si–B_C", "note": "It lies on the quasi-cubic site of C and the quasi-cubic site of Si. Its own record has further notes. It's outside the gap in r²SCAN.", "HSE06": 0.08, "DD-r²SCAN": 0.23, "r²SCAN": -0.1}, {"member": "As_Si–N_C", "note": "It lies on the hexagonal site of C and the quasi-cubic site of Si. +1 is never the stable charge.", "HSE06": 1.83, "HISS": 2.13, "r²SCAN": 1.48}, {"member": "As_Si–N_i", "note": "It lies on the quasi-cubic site of Si. Its own record has further notes.", "HSE06": 1.7, "DD-r²SCAN": 1.92, "HISS": 2.1, "r²SCAN": 1.36}, {"member": "As_Si–O_i", "note": "It lies on the quasi-cubic site of Si. 0 is never the stable charge.", "HSE06": 3.01, "DD-r²SCAN": 3.14, "HISS": 3.49, "r²SCAN": 2.5}, {"member": "As_Si–F_C", "note": "It lies on the hexagonal site of Si and the quasi-cubic site of C.", "HSE06": 2.45, "DD-r²SCAN": 2.68, "HISS": 2.89}, {"member": "As_Si–Mg_Si", "note": "It lies on the hexagonal site of Si and the quasi-cubic site of Si.", "DD-r²SCAN": 0.49, "HISS": 0.55}, {"member": "As_Si–P_C", "note": "It lies on the hexagonal site of C and the quasi-cubic site of Si. +1 is never the stable charge. Its own record has further notes. The search for starts, in HSE06 or r²SCAN, met a state well under its own lowest As_Si–P_C(+1), at this charge or another, in which the host had rearranged further or another defect had formed. That state wasn't taken as a start. The search for starts, in HSE06 or r²SCAN, met a state well under its own lowest As_Si–P_C(0), at this charge or another, in which the host had rearranged further or another defect had formed. That state wasn't taken as a start.", "HSE06": 2.47, "DD-r²SCAN": 2.64, "HISS": 2.86, "r²SCAN": 2.07}, {"member": "As_Si–P_Si", "note": "It lies on the hexagonal site of Si and the quasi-cubic site of Si. +1 is never the stable charge. Its own record has further notes.", "HSE06": 2.75, "DD-r²SCAN": 2.88, "HISS": 3.05}, {"member": "As_Si–Cl_C", "note": "It lies on the hexagonal site of C and the hexagonal site of Si. Its own record has further notes.", "HSE06": 2.54, "DD-r²SCAN": 2.73, "HISS": 2.96, "r²SCAN": 2.12}, {"member": "As_Si–Sc_Si", "note": "It lies on the hexagonal site of Si and the quasi-cubic site of Si. It's outside the gap in r²SCAN.", "DD-r²SCAN": 0.37, "r²SCAN": -0.04}, {"member": "As_Si–Ti_Si", "note": "It lies on the hexagonal site of Si and the quasi-cubic site of Si. Its own record has further notes.", "HSE06": 2.47, "DD-r²SCAN": 2.61, "HISS": 2.55}, {"member": "As_Si–V_Si", "note": "It lies on the hexagonal site of Si and the quasi-cubic site of Si.", "HSE06": 1.53, "DD-r²SCAN": 1.61, "HISS": 1.54, "r²SCAN": 1.33}]}, {"quantity": "the mean of the two charges' relaxation energies, in eV", "methods_and_checks": ["DFT, in supercells of 120 to 224 sites, with the screened hybrid HSE06, r²SCAN with 1/ε∞ of exact exchange (DD-r²SCAN), the middle-range hybrid HISS and plain r²SCAN. Each has its own band edges and its own curves, along the line between the two charges' minima. A small v is a vacancy. These missed their lab check: 20 in HSE06, mostly in GaN, were too large by 0.17 eV on average (53% of their mean), as an offset and not a factor, though changes within a host were good to 28%."], "members": [{"member": "As_Si–v_C", "note": "It lies on the hexagonal site of C and the hexagonal site of Si. Its own record has further notes.", "HSE06": 0.57, "DD-r²SCAN": 0.58, "HISS": 0.63, "r²SCAN": 0.54}, {"member": "As_Si–v_Si", "note": "It lies on the hexagonal site of Si and the quasi-cubic site of Si. Its own record has further notes.", "DD-r²SCAN": 0.29, "r²SCAN": 0.23}, {"member": "As_Si–B_C", "note": "It lies on the quasi-cubic site of C and the quasi-cubic site of Si. Its own record has further notes.", "HSE06": 0.32, "DD-r²SCAN": 0.33, "r²SCAN": 0.16}, {"member": "As_Si–N_C", "note": "It lies on the hexagonal site of C and the quasi-cubic site of Si. +1 is never the stable charge.", "HSE06": 0.67, "DD-r²SCAN": 0.68, "HISS": 0.73, "r²SCAN": 0.62}, {"member": "As_Si–N_i", "note": "It lies on the quasi-cubic site of Si. Its own record has further notes.", "HSE06": 0.82, "DD-r²SCAN": 0.86, "HISS": 0.9}, {"member": "As_Si–O_i", "note": "It lies on the quasi-cubic site of Si. 0 is never the stable charge. HSE06's, DD-r²SCAN's, HISS's and r²SCAN's rest on an extended curve.", "DD-r²SCAN": 0.42, "HISS": 0.4}, {"member": "As_Si–F_C", "note": "It lies on the hexagonal site of Si and the quasi-cubic site of C.", "HSE06": 0.82, "DD-r²SCAN": 0.86, "HISS": 0.95}, {"member": "As_Si–Mg_Si", "note": "It lies on the hexagonal site of Si and the quasi-cubic site of Si.", "HSE06": 0.3, "DD-r²SCAN": 0.32, "r²SCAN": 0.2}, {"member": "As_Si–P_C", "note": "It lies on the hexagonal site of C and the quasi-cubic site of Si. +1 is never the stable charge. Its own record has further notes.", "HSE06": 0.63, "DD-r²SCAN": 0.66, "HISS": 0.74}, {"member": "As_Si–P_Si", "note": "It lies on the hexagonal site of Si and the quasi-cubic site of Si. +1 is never the stable charge. Its own record has further notes. HSE06's and DD-r²SCAN's rest on an extended curve.", "DD-r²SCAN": 0.63, "HISS": 0.71}, {"member": "As_Si–Cl_C", "note": "It lies on the hexagonal site of C and the hexagonal site of Si. Its own record has further notes.", "HSE06": 0.4, "DD-r²SCAN": 0.46, "HISS": 0.51, "r²SCAN": 0.37}, {"member": "As_Si–Sc_Si", "note": "It lies on the hexagonal site of Si and the quasi-cubic site of Si.", "HSE06": 0.39, "DD-r²SCAN": 0.42, "HISS": 0.5}, {"member": "As_Si–Ti_Si", "note": "It lies on the hexagonal site of Si and the quasi-cubic site of Si. Its own record has further notes.", "HISS": 0.42}, {"member": "As_Si–V_Si", "note": "It lies on the hexagonal site of Si and the quasi-cubic site of Si.", "HSE06": 0.37, "r²SCAN": 0.33}]}, {"quantity": "the classical barrier to capturing an electron, in eV, where the level is in the gap and the curves give one under 2.5", "methods_and_checks": ["DFT, in supercells of 120 to 224 sites, with the screened hybrid HSE06, r²SCAN with 1/ε∞ of exact exchange (DD-r²SCAN), the middle-range hybrid HISS and plain r²SCAN. Each has its own band edges and its own curves, along the line between the two charges' minima. A small v is a vacancy. These missed their lab check: half of 16 in HSE06 were 0.12 to 2.3 eV where the measured activation energy is under 0.09, so a high one doesn't show that the real capture is slow."], "members": [{"member": "As_Si–v_C", "note": "It lies on the hexagonal site of C and the hexagonal site of Si. Its own record has further notes. HSE06's and r²SCAN's rest on an extended curve.", "r²SCAN": 0.08}, {"member": "As_Si–v_Si", "note": "It lies on the hexagonal site of Si and the quasi-cubic site of Si. Its own record has further notes. HSE06's is over 2.5."}, {"member": "As_Si–B_C", "note": "It lies on the quasi-cubic site of C and the quasi-cubic site of Si. Its own record has further notes. HSE06's is over 2.5."}, {"member": "As_Si–N_C", "note": "It lies on the hexagonal site of C and the quasi-cubic site of Si. +1 is never the stable charge. HSE06's rests on an extended curve."}, {"member": "As_Si–N_i", "note": "It lies on the quasi-cubic site of Si. Its own record has further notes. HSE06's is not found, as the level stops moving."}, {"member": "As_Si–O_i", "note": "It lies on the quasi-cubic site of Si. 0 is never the stable charge. HSE06's, DD-r²SCAN's, HISS's and r²SCAN's rest on an extended curve.", "HSE06": 0.02, "DD-r²SCAN": 0.0, "HISS": 0.01, "r²SCAN": 0.03}, {"member": "As_Si–F_C", "note": "It lies on the hexagonal site of Si and the quasi-cubic site of C. r²SCAN's rests on an extended curve.", "HSE06": 0.07, "HISS": 0.09, "r²SCAN": 0.01}, {"member": "As_Si–Mg_Si", "note": "It lies on the hexagonal site of Si and the quasi-cubic site of Si. HSE06's is over 2.5."}, {"member": "As_Si–P_C", "note": "It lies on the hexagonal site of C and the quasi-cubic site of Si. +1 is never the stable charge. Its own record has further notes. HSE06's, DD-r²SCAN's, HISS's and r²SCAN's rest on an extended curve.", "HSE06": 0.01, "DD-r²SCAN": 0.05, "HISS": 0.01, "r²SCAN": 0.0}, {"member": "As_Si–P_Si", "note": "It lies on the hexagonal site of Si and the quasi-cubic site of Si. +1 is never the stable charge. Its own record has further notes. HSE06's and DD-r²SCAN's rest on an extended curve.", "HSE06": 0.04, "DD-r²SCAN": 0.0, "HISS": 0.0}, {"member": "As_Si–Cl_C", "note": "It lies on the hexagonal site of C and the hexagonal site of Si. Its own record has further notes.", "r²SCAN": 0.06}, {"member": "As_Si–Sc_Si", "note": "It lies on the hexagonal site of Si and the quasi-cubic site of Si. HSE06's is over 2.5."}, {"member": "As_Si–Ti_Si", "note": "It lies on the hexagonal site of Si and the quasi-cubic site of Si. Its own record has further notes. DD-r²SCAN's and r²SCAN's rest on an extended curve.", "HSE06": 0.08, "r²SCAN": 0.01}, {"member": "As_Si–V_Si", "note": "It lies on the hexagonal site of Si and the quasi-cubic site of Si."}]}, {"quantity": "the classical barrier to capturing a hole, in eV, where the level is in the gap and the curves give one under 2.5", "methods_and_checks": ["DFT, in supercells of 120 to 224 sites, with the screened hybrid HSE06, r²SCAN with 1/ε∞ of exact exchange (DD-r²SCAN), the middle-range hybrid HISS and plain r²SCAN. Each has its own band edges and its own curves, along the line between the two charges' minima. A small v is a vacancy. These missed their lab check: half of 16 in HSE06 were 0.12 to 2.3 eV where the measured activation energy is under 0.09, so a high one doesn't show that the real capture is slow."], "members": [{"member": "As_Si–v_C", "note": "It lies on the hexagonal site of C and the hexagonal site of Si. Its own record has further notes. HSE06's is over 2.5."}, {"member": "As_Si–v_Si", "note": "It lies on the hexagonal site of Si and the quasi-cubic site of Si. Its own record has further notes.", "r²SCAN": 0.02}, {"member": "As_Si–B_C", "note": "It lies on the quasi-cubic site of C and the quasi-cubic site of Si. Its own record has further notes. DD-r²SCAN's rests on an extended curve.", "HSE06": 0.04, "DD-r²SCAN": 0.0, "HISS": 0.01}, {"member": "As_Si–N_C", "note": "It lies on the hexagonal site of C and the quasi-cubic site of Si. +1 is never the stable charge."}, {"member": "As_Si–N_i", "note": "It lies on the quasi-cubic site of Si. Its own record has further notes. HSE06's, DD-r²SCAN's, HISS's and r²SCAN's rest on an extended curve.", "r²SCAN": 0.09}, {"member": "As_Si–O_i", "note": "It lies on the quasi-cubic site of Si. 0 is never the stable charge. HSE06's is over 2.5. r²SCAN's rests on an extended curve."}, {"member": "As_Si–F_C", "note": "It lies on the hexagonal site of Si and the quasi-cubic site of C. HSE06's, DD-r²SCAN's and HISS's rest on an extended curve. In HISS the carrier moves to other atoms on the way to the valence band, and the curves follow it."}, {"member": "As_Si–Mg_Si", "note": "It lies on the hexagonal site of Si and the quasi-cubic site of Si. HISS's rests on an extended curve.", "HSE06": 0.0, "DD-r²SCAN": 0.05, "HISS": 0.01, "r²SCAN": 0.01}, {"member": "As_Si–P_C", "note": "It lies on the hexagonal site of C and the quasi-cubic site of Si. +1 is never the stable charge. Its own record has further notes."}, {"member": "As_Si–P_Si", "note": "It lies on the hexagonal site of Si and the quasi-cubic site of Si. +1 is never the stable charge. Its own record has further notes. DD-r²SCAN's rests on an extended curve."}, {"member": "As_Si–Cl_C", "note": "It lies on the hexagonal site of C and the hexagonal site of Si. Its own record has further notes. HSE06's, DD-r²SCAN's, HISS's and r²SCAN's rest on an extended curve."}, {"member": "As_Si–Sc_Si", "note": "It lies on the hexagonal site of Si and the quasi-cubic site of Si.", "HSE06": 0.02, "DD-r²SCAN": 0.0, "HISS": 0.0}, {"member": "As_Si–Ti_Si", "note": "It lies on the hexagonal site of Si and the quasi-cubic site of Si. Its own record has further notes. HSE06's is over 2.5."}, {"member": "As_Si–V_Si", "note": "It lies on the hexagonal site of Si and the quasi-cubic site of Si. HSE06's, DD-r²SCAN's and HISS's rest on an extended curve."}]}]}